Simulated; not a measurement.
{"formula": "Mg2Ru2Sn", "space_group": "P4/mbm", "property": "optical response and colour of a metal", "method": {"name": "r²SCAN", "program": "dft", "known_error": "In our tests on 21 metals, its reflectance near 633 nm missed the measured one by 4 percentage points in the median, but by 19 to 28 in copper, TiN and AuAl₂, and in an earlier test by 38 in VN."}, "notes": ["The spectrum is that of independent particles, without local fields or spin–orbit coupling. The free electrons' damping isn't calculated, but taken as 0.1 eV. The transitions between bands are smeared by 0.1 eV, and their lifetimes, which would smooth peaks and dips, are left out.", "A reflectance is a flat surface's at normal incidence, and the colour is that of its mirror reflection in daylight. They and ε are means over polarisations. The film is free-standing and has that mean ε, and the sunlight is AM1.5G. The sphere is far smaller than the wavelength, and a value for a range is a mean over photon energy. The dip is the lowest clear local minimum from 390 to 750 nm, and its place is only rough.", "These are the figures of the magnetic order that is given, and can change much with that order. The plasma energy and colour can be far off if the moments are false.", "The lowest plasmon is taken as the first energy at which ε₁ rises through zero with an ε₂ under 2, or under 5 if that zero is sharp. The strongest peak of energy loss can lie far higher. Over 8 eV ε₁ often grazes zero, so the plasmon can be many eV wide, and another zero could have counted. Its energy hasn't been tested against measurement.", "The remaining notes are on the crystal's structure and ground state.", "The magnetic orders were compared without spin–orbit coupling, which is strong on Ru, and can change which is lowest."], "caution": "The crystal's structure or ground state is in some doubt; see the notes after the results.", "structure": {"cell": {"a": 6.583, "c": 4.216}, "sites": [["Mg", "4g", 0.1645, 0.6645, 0], ["Ru", "4h", 0.3694, 0.8694, 0.5], ["Sn", "2b", 0, 0, 0.5]], "relaxed_in": "r²SCAN", "starting_structure": "a calculated one from the Alexandria database"}, "values": {"unscreened_plasma_energy_of_free_electrons_eV": 3.0, "least_unscreened_plasma_energy_over_polarisations_eV": 2.37, "polarisation_of_plasmon_and_onset": "along c", "lowest_plasmon_eV": 15.1, "interband_onset_eV": null, "reflectance_percent": {"450 nm": 47, "550 nm": 47, "633 nm": 50, "650 nm": 51}, "permittivity_at_633_nm": {"ε1": 10, "ε2": 17}, "dip_in_reflectance": {"wavelength_nm": 400, "reflectance_percent": 41}, "interband_ε2": {"0.5 eV": 26, "0.75 eV": 18, "1 eV": 16, "1.25 eV": 16, "1.5 eV": 13, "2 eV": 17, "3 eV": 13, "5 eV": 9.6}, "colour_CIELAB": {"L*": 75, "a*": 0, "b*": 1, "C*": 1}, "sunlight_absorbed_by_an_opaque_piece_percent": 49, "daylight_through_a_10_nm_film_percent": 22, "width_of_hyperbolic_range_eV": 0.0, "absorption_of_a_small_sphere_in_water_um2_per_um3": {"400 to 700 nm": 16, "700 to 1350 nm": 4.7}, "mean_interband_ε2_from_800_to_2500_nm": 17}, "ground_state": {"method": "r²SCAN", "program": "dft", "energy_above_hull_meV_per_atom": 86, "magnetic_order": "ferromagnetic", "kind_of_order_is_decided_in_this_method": false}, "notes_on_the_results": {"notes": ["The free electrons' plasma energy is 3.00 eV (2.4 across c and 4.0 along c). The plasmon is given for light polarised along c, where the crystal conducts best. That polarisation's ε₁ first rises through zero at 2.18 eV, but with an ε₂ of 6.5 that is too damped to count as a plasmon. The lowest zero that is sharp, or has little loss, is the plasmon at 15.10 eV.", "Up to 8 eV, the mean ε₂ of the transitions between bands has a local peak of 22 at 2.4 eV. For light polarised along c, the ε₂ of the transitions between bands is already over 1 at 0.3 eV, the lowest energy that is looked at, so no onset is given. A clear window, in which it stays under 1 just above the plasmon, is looked for only where the plasmon lies under 5 eV.", "At 633 nm, by axis, ε is 17 + 22i across c and −3.3 + 6.9i along c.", "The absorption of a small sphere of it in water has no strong, clear peak between 0.5 and 5 eV, but rises to 50 μm² per μm³ by 5 eV. The sphere's plasmon needs ε₁ near −3.5 and a small ε₂.", "From 3.50 eV to 5.36 eV, ε₁ is negative for one polarisation and positive for another, and that is the widest of several such stretches. But to count as hyperbolic it has to be larger in size than ε₂ in both, and no such range is 0.05 eV wide. Within that stretch it comes nearest at 4.48 eV, where ε is −3.3 + 13i across c and 1.9 + 7.4i along c.", "The remaining notes are on the crystal's structure and ground state.", "The magnetic order is undecided, since the lowest states are too close to rank with confidence. DFT often gives a metal weak moments that the real one lacks, so this one's may not be real."]}, "run_times": {"this_property": ["r²SCAN single point with independent-particle optics (10 atoms, 512 k-points, 142 bands, k·p interpolation between the k-points, spin-polarised): 1.7 min on 16 vCPUs (Intel Xeon)."]}}